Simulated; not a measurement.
{"material": "amorphous SiO₂/largely crystalline HfO₂ with an oxide layer of 75% Dy and 25% Sr", "family": "dipole layers between amorphous silica and largely crystalline hafnia", "design": {"dopant": "Dy", "codopant": "Sr", "share": 25}, "added_cations_1e14_per_cm2": {"Dy": 5.44, "Sr": 1.81}, "method": "Learned potentials made this structure. NEP89 quenched the two films, and PET-MAD relaxed them, and then, with every mass set to 25 u, melted the middle of the stack at 5000 K, held it at 3200 K for 4.5 ps, cooled it to 1400 K in 9 ps and then to 100 K, and relaxed it. r²SCAN in our DFT code at 500 eV (PAW, Γ point, dipole correction) then relaxed it for up to 12 steps, towards 0.12 eV/Å. Atoms tagged 0 stayed where the potentials put them, and those tagged 2 moved as one body. The undoped stacks' and crystalline oxides' values were calculated beforehand in our DFT code, with the same PAW files. A threshold shift is the vacuum step of a blank, which is the same stack with a layer of HfO₂, less this stack's. The learned potential is poor for open 4f shells, so it melted Y in place of Dy, and only the DFT relaxation tells the two apart. There Dy is trivalent, with its 4f electrons held in the core, so their levels are left out of the gap.", "check_against_measurements": "This method missed its check: for six elements, differences between mean shifts were 0.32 V off, where 0.25 was allowed and predicting no change gives 0.44. That supports a large change's direction, and not its size. The other quantities are unchecked. Measured with Dy alone, in other stacks: about −0.25 V from a 1 nm cap, of which an unknown share reached the interface (Van Elshocht et al., Journal of Vacuum Science and Technology B 27, 209, 2009). Measured with Sr alone, in other stacks: the most negative of five caps of unknown dose (Kirsch et al., Applied Physics Letters, 2008), whose shifts were 0.25 to 0.6 V in size (Sivasubramani et al., VLSI Symposium 2007).", "limits": "There is no silicon channel, gate metal or fixed charge, and the layer was put at the interface by hand. The potentials have no explicit long-range electrostatics. PET-MAD's energies favour large dipoles more than r²SCAN's do, so it probably exaggerates differences between layers. The slab's free faces can set its gap. The melt's height is fixed by an assumed volume for each oxide, which the added thickness mostly repeats.", "note": "This is one small glass. Its step scatters from glass to glass by 0.6 to 1.2 V, depending on the layer, so only the mean of many is a prediction. A state's shares are as our DFT code divides it among the atoms, and another division would give other shares.", "caution": "Some of these results are doubtful; see the notes after them.", "zero_of_the_shifts": "The blank only adds HfO₂ to HfO₂, which should shift nothing, yet its vacuum step lies 0.26 ± 0.05 V from that of the stack with no layer, for an unknown cause. So the zero of these shifts is unsure by about that much, and those from the blank were mostly more negative than the measured ones.", "threshold_shift_of_all_cells_V": {"mean": -0.654, "standard_error": 0.077, "cells": 128, "mean_from_the_stack_with_no_layer": -0.39}, "r2SCAN": {"vacuum_step_hafnia_less_silica_eV": 0.425, "slab_gap_eV": 3.658, "highest_filled_state_shares": {"O": 0.96, "Si": 0.0, "Hf": 0.04, "Sr": 0.0, "Dy": 0.0}, "lowest_empty_state_shares": {"O": 0.66, "Si": 0.26, "Hf": 0.01, "Sr": 0.01, "Dy": 0.06}, "threshold_shift_V": -1.95, "largest_force_left_eV_per_angstrom": 0.078, "dopants": {"Dy": {"effective_coordination_number": 5.7, "oxygen_bond_angstrom": 2.287, "share_of_its_oxygens_on_Si": 0.6, "share_of_its_oxygens_on_Hf": 0.4}, "Sr": {"effective_coordination_number": 6.05, "oxygen_bond_angstrom": 2.604, "share_of_its_oxygens_on_Si": 0.5, "share_of_its_oxygens_on_Hf": 0.5}}, "Si_O_Si_bridges": 41, "oxygens_on_one_Si": 14, "O_O_bonds": 0}, "structure_from_the_learned_potentials": {"cell_angstrom": [10.5, 10.5, 29.0], "elements": "O Si Si O O O Si O O O O Si O Si Si O Si Si O O O Si Si O O O O O O O O O Si O O O Si Si O O O Si O O O O Si O Si O Si O O O O Si O O Si Si O O Si Si O O Si O Si O O O Hf O O Hf O O Hf O O O Hf Hf Hf O O Hf O O Hf O O Hf O O O Hf O O O O O O Hf Hf O O O O O O O O O O O Hf Hf O O O O O O Hf Hf O O Hf O O Hf Hf Hf O O O O Hf O Hf Hf Hf O O Sr Dy O O Dy Dy O O O O Dy Dy Dy Sr O O O", "tags": "1101111001111010111110111011011110010100000000110000011001111100100100001221221122211221221112221111111221112112122212211121221222112222211112211111111111111111111", "positions_angstrom": [[1.514, 2.528, 9.61], [1.971, 8.23, 9.357], [0.545, 3.571, 8.812], [0.673, 2.139, 12.154], [10.124, 4.309, 9.913], [0.781, 3.933, 13.942], [4.823, 2.651, 11.482], [4.433, 6.752, 5.225], [5.133, 9.379, 5.721], [9.106, 9.517, 10.505], [4.848, 5.478, 9.513], [8.817, 3.428, 10.404], [9.212, 1.82, 10.13], [8.955, 9.348, 6.862], [4.449, 6.032, 14.796], [5.259, 4.156, 5.281], [0.837, 7.607, 12.136], [8.702, 7.933, 10.864], [1.25, 0.369, 15.688], [5.129, 2.082, 9.972], [6.331, 2.223, 15.046], [8.358, 6.497, 8.116], [3.678, 9.871, 11.087], [5.248, 1.651, 12.659], [5.504, 4.064, 11.764], [4.256, 7.725, 7.663], [8.873, 6.854, 9.616], [8.966, 3.638, 12.046], [6.817, 6.023, 8.039], [3.818, 9.013, 12.435], [9.708, 7.395, 12.053], [5.394, 6.382, 13.475], [5.72, 0.641, 9.426], [9.848, 2.943, 7.838], [9.446, 10.3, 8.076], [7.206, 7.908, 11.393], [4.066, 5.213, 5.659], [1.93, 2.099, 11.142], [5.896, 3.523, 7.692], [5.955, 1.586, 5.766], [10.474, 4.151, 5.549], [6.244, 3.152, 6.146], [1.408, 8.662, 7.899], [2.59, 8.597, 5.658], [10.284, 9.016, 5.936], [8.441, 7.936, 7.436], [5.201, 1.329, 14.313], [2.679, 0.664, 11.257], [6.064, 0.06, 6.38], [7.864, 3.404, 5.959], [1.165, 8.214, 6.366], [2.559, 4.74, 5.212], [1.379, 4.453, 7.715], [7.29, 0.555, 9.42], [3.192, 3.13, 11.518], [1.242, 4.994, 6.163], [0.971, 6.608, 6.195], [2.568, 6.667, 9.335], [10.175, 3.05, 13.15], [8.852, 0.301, 9.539], [5.211, 10.177, 10.622], [7.412, 4.063, 9.736], [9.262, 3.897, 6.623], [3.867, 6.323, 8.452], [3.198, 9.187, 9.701], [5.434, 0.229, 7.879], [4.122, 8.143, 6.064], [1.059, 8.317, 10.666], [6.134, 4.733, 8.753], [9.126, 5.378, 7.265], [7.634, 10.082, 6.223], [3.843, 5.244, 7.258], [3.52, 0.154, 18.189], [5.42, 7.668, 21.972], [5.419, 10.391, 21.778], [8.746, 0.295, 19.609], [8.92, 7.668, 21.97], [7.172, 5.182, 23.733], [3.516, 5.648, 18.094], [3.564, 6.746, 20.102], [8.922, 10.391, 21.779], [0.169, 2.741, 23.783], [8.92, 3.889, 23.36], [0.495, 5.124, 17.611], [8.686, 7.073, 15.86], [3.669, 5.182, 23.733], [8.918, 2.417, 21.97], [6.626, 5.4, 17.631], [3.669, 7.99, 23.785], [7.17, 2.74, 23.788], [8.809, 7.378, 19.412], [3.937, 9.64, 16.618], [9.28, 5.686, 18.443], [8.921, 9.138, 23.362], [0.17, 7.99, 23.785], [0.171, 10.432, 23.735], [7.652, 7.324, 17.532], [1.813, 2.506, 19.63], [5.352, 1.086, 18.01], [7.136, 9.234, 19.448], [3.529, 4.883, 14.035], [1.848, 6.872, 18.075], [7.054, 6.615, 20.122], [0.169, 5.182, 23.733], [1.921, 3.888, 23.36], [0.117, 10.114, 17.149], [1.875, 4.366, 19.048], [4.885, 4.333, 18.714], [7.17, 10.431, 23.735], [3.884, 9.258, 19.616], [7.142, 3.465, 18.104], [8.922, 5.142, 21.776], [3.667, 1.774, 20.056], [1.921, 10.391, 21.778], [5.421, 5.142, 21.777], [5.421, 2.417, 21.972], [9.696, 9.166, 18.961], [5.421, 3.888, 23.36], [7.17, 6.553, 22.259], [8.961, 0.821, 17.602], [3.453, 7.292, 15.043], [5.161, 6.998, 18.133], [1.921, 2.416, 21.97], [9.773, 8.704, 16.205], [3.67, 2.741, 23.786], [3.67, 1.302, 22.261], [5.686, 2.508, 19.275], [7.171, 7.99, 23.787], [1.919, 5.142, 21.777], [1.92, 9.138, 23.361], [5.5, 10.218, 14.394], [7.387, 7.995, 14.731], [0.169, 6.552, 22.259], [5.421, 9.138, 23.362], [0.169, 1.302, 22.26], [1.92, 7.668, 21.969], [3.67, 10.432, 23.736], [0.089, 1.421, 20.048], [10.446, 6.055, 15.859], [1.953, 8.042, 19.679], [9.182, 2.472, 14.275], [7.169, 1.302, 22.262], [3.67, 6.553, 22.259], [5.509, 8.064, 19.803], [7.785, 5.065, 15.955], [2.376, 4.799, 16.511], [7.03, 4.159, 13.666], [2.918, 9.595, 14.682], [1.726, 6.222, 12.18], [3.624, 1.486, 14.734], [8.445, 2.749, 16.405], [1.59, 6.01, 14.514], [2.274, 1.79, 17.832], [0.216, 7.109, 20.21], [0.009, 3.311, 16.947], [1.656, 9.651, 18.417], [3.798, 5.448, 11.94], [1.901, 2.607, 15.72], [6.094, 8.493, 13.083], [6.431, 9.534, 16.653], [1.224, 8.277, 13.552], [5.119, 5.448, 16.156], [7.21, 1.498, 20.147]]}, "structure_after_r2SCAN": {"cell_angstrom": [10.5, 10.5, 29.0], "elements": "O Si Si O O O Si O O O O Si O Si Si O Si Si O O O Si Si O O O O O O O O O Si O O O Si Si O O O Si O O O O Si O Si O Si O O O O Si O O Si Si O O Si Si O O Si O Si O O O Hf O O Hf O O Hf O O O Hf Hf Hf O O Hf O O Hf O O Hf O O O Hf O O O O O O Hf Hf O O O O O O O O O O O Hf Hf O O O O O O Hf Hf O O Hf O O Hf Hf Hf O O O O Hf O Hf Hf Hf O O Sr Dy O O Dy Dy O O O O Dy Dy Dy Sr O O O", "tags": "1101111001111010111110111011011110010100000000110000011001111100100100001221221122211221221112221111111221112112122212211121221222112222211112211111111111111111111", "positions_angstrom": [[1.455, 2.46, 9.557], [1.936, 8.229, 9.353], [0.545, 3.571, 8.812], [0.525, 2.085, 12.077], [10.112, 4.294, 9.911], [0.567, 3.899, 13.814], [4.668, 2.688, 11.374], [4.433, 6.752, 5.225], [5.133, 9.379, 5.721], [9.061, 9.515, 10.481], [4.85, 5.497, 9.485], [8.779, 3.417, 10.351], [9.166, 1.819, 10.07], [8.955, 9.348, 6.862], [4.233, 6.008, 14.599], [5.259, 4.156, 5.281], [0.688, 7.581, 12.06], [8.603, 7.943, 10.806], [0.963, 0.301, 15.391], [5.006, 2.05, 9.898], [6.109, 2.162, 14.952], [8.358, 6.497, 8.116], [3.57, 9.869, 11.038], [5.105, 1.725, 12.567], [5.345, 4.106, 11.582], [4.256, 7.725, 7.663], [8.88, 6.839, 9.6], [8.824, 3.615, 11.978], [6.817, 6.023, 8.039], [3.62, 8.903, 12.302], [9.562, 7.402, 12.008], [5.163, 6.397, 13.272], [5.665, 0.62, 9.436], [9.848, 2.943, 7.838], [9.446, 10.3, 8.076], [7.074, 7.927, 11.202], [4.066, 5.213, 5.659], [1.812, 2.068, 11.114], [5.896, 3.523, 7.692], [5.955, 1.586, 5.766], [10.474, 4.151, 5.549], [6.244, 3.152, 6.146], [1.408, 8.662, 7.899], [2.59, 8.597, 5.658], [10.284, 9.016, 5.936], [8.441, 7.936, 7.436], [4.96, 1.319, 14.193], [2.573, 0.645, 11.251], [6.064, 0.06, 6.38], [7.864, 3.404, 5.959], [1.165, 8.214, 6.366], [2.559, 4.74, 5.212], [1.379, 4.453, 7.715], [7.234, 0.532, 9.466], [3.043, 3.136, 11.43], [1.242, 4.994, 6.163], [0.971, 6.608, 6.195], [2.585, 6.679, 9.359], [9.986, 2.979, 13.062], [8.806, 0.296, 9.526], [5.132, 10.166, 10.641], [7.393, 4.058, 9.696], [9.262, 3.897, 6.623], [3.867, 6.323, 8.452], [3.132, 9.24, 9.622], [5.434, 0.229, 7.879], [4.122, 8.143, 6.064], [0.972, 8.32, 10.612], [6.134, 4.733, 8.753], [9.126, 5.378, 7.265], [7.634, 10.082, 6.223], [3.843, 5.244, 7.258], [3.15, 0.101, 17.932], [4.976, 7.534, 21.598], [4.975, 10.257, 21.405], [8.357, 0.222, 19.272], [8.475, 7.533, 21.597], [6.727, 5.048, 23.36], [3.175, 5.594, 17.786], [3.143, 6.663, 19.746], [8.478, 10.257, 21.405], [-0.275, 2.607, 23.41], [8.475, 3.755, 22.986], [0.105, 5.096, 17.394], [8.374, 6.985, 15.63], [3.224, 5.048, 23.36], [8.474, 2.283, 21.597], [6.338, 5.376, 17.486], [3.225, 7.856, 23.412], [6.725, 2.606, 23.415], [8.39, 7.359, 19.106], [3.687, 9.571, 16.406], [8.793, 5.638, 18.083], [8.477, 9.004, 22.988], [-0.274, 7.856, 23.411], [-0.274, 10.298, 23.362], [7.291, 7.366, 17.237], [1.377, 2.451, 19.302], [4.953, 1.085, 17.722], [6.776, 9.114, 19.179], [3.326, 4.865, 13.82], [1.473, 6.814, 17.72], [6.617, 6.476, 19.717], [-0.276, 5.048, 23.36], [1.476, 3.754, 22.986], [-0.225, 10.066, 16.819], [1.52, 4.309, 18.758], [4.52, 4.289, 18.43], [6.725, 10.297, 23.362], [3.459, 9.173, 19.331], [6.8, 3.426, 17.926], [8.477, 5.008, 21.402], [3.229, 1.685, 19.725], [1.476, 10.256, 21.405], [4.976, 5.008, 21.404], [4.976, 2.283, 21.599], [9.349, 9.104, 18.661], [4.976, 3.754, 22.987], [6.725, 6.419, 21.886], [8.527, 0.698, 17.25], [3.23, 7.238, 14.898], [4.787, 6.956, 17.823], [1.476, 2.282, 21.597], [9.534, 8.588, 15.924], [3.226, 2.607, 23.412], [3.225, 1.168, 21.888], [5.278, 2.473, 19.014], [6.726, 7.856, 23.414], [1.475, 5.008, 21.403], [1.476, 9.004, 22.987], [5.244, 10.207, 14.187], [7.148, 7.975, 14.481], [-0.275, 6.418, 21.885], [4.976, 9.004, 22.988], [-0.276, 1.168, 21.887], [1.475, 7.534, 21.595], [3.225, 10.298, 23.363], [-0.343, 1.335, 19.688], [10.118, 5.943, 15.603], [1.535, 7.964, 19.332], [9.005, 2.351, 14.156], [6.725, 1.168, 21.888], [3.225, 6.419, 21.886], [5.086, 8.002, 19.489], [7.478, 5.008, 15.745], [2.028, 4.713, 16.247], [6.773, 4.103, 13.541], [2.689, 9.558, 14.508], [1.515, 6.175, 12.057], [3.381, 1.478, 14.567], [8.101, 2.701, 16.247], [1.366, 5.956, 14.391], [1.869, 1.691, 17.545], [-0.199, 6.958, 19.822], [-0.331, 3.244, 16.814], [1.293, 9.567, 18.068], [3.613, 5.495, 11.79], [1.566, 2.546, 15.503], [5.886, 8.493, 12.876], [6.186, 9.576, 16.429], [1.068, 8.244, 13.464], [4.884, 5.361, 15.919], [6.785, 1.371, 19.798]]}, "notes_on_the_results": {"known_limit": "Where our DFT code holds a lanthanide's 4f shell in the core, it uses pslibrary's PAW files with an added f projector. That projector was set by agreement with VASP, so a repeat in VASP isn't wholly independent. "}, "run_times": ["melt and quench of 2 cells with the learned potential PET-MAD, 64 runs (163 atoms): 3,008 to 5,317 s each on 4 vCPUs (AMD EPYC, Intel Xeon).", "r²SCAN relaxation in our DFT code, 128 runs (163 atoms): 132 to 800 s each on 16 vCPUs (AMD EPYC, Intel Xeon).", "HSE06 single point in our DFT code, 4 runs (163 atoms): 485 to 1,202 s each on 16 vCPUs (AMD EPYC, Intel Xeon)."]}